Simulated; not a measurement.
{"formula": "Na2PdO2", "space_group": "Immm", "property": "electric field gradients and quadrupole couplings", "method": {"name": "r²SCAN", "program": "dft", "known_error": "In our tests on 74 crystals, 83 quadrupole couplings of various elements lay typically 10% from the measured ones, and within 25% four times in five, though small ones can be far off."}, "notes": ["The gradients are for atoms at rest. Vzz is the tensor's principal value of largest size. A coupling is the size of eQVzz/h, for the isotope's tabulated quadrupole moment Q (Stone, IAEA, INDC(NDS)-0833, 2021).", "The remaining notes are on the crystal's structure and ground state.", "In our tests on compounds of Rh, Ir, Pd, Pt or Au with oxygen or a halogen, the gap in r²SCAN was typically 30 to 50% narrower than HSE06's, which may itself be too wide."], "structure": {"cell": {"a": 3.071, "b": 4.549, "c": 9.63}, "sites": [["Na", "4i", 0, 0, 0.3201], ["Pd", "2a", 0, 0, 0], ["O", "4j", 0.5, 0, 0.14]], "relaxed_in": "r²SCAN", "starting_structure": "a calculated one, made by putting other elements into a structure from the Materials Project or the Crystallography Open Database and relaxing it with the learned potential PET-OMat"}, "values": {"sites": {"Na": {"Vzz_1e21_V_per_m2": -1.97, "asymmetry": 0.32, "Vzz_axis": "along b (towards a neighbouring O)", "isotope": "23Na", "quadrupole_coupling_size_MHz": 4.96, "highest_NQR_line_MHz": 2.52}, "Pd": {"Vzz_1e21_V_per_m2": null}, "O": {"Vzz_1e21_V_per_m2": -8.99, "asymmetry": 0.42, "isotope": "17O", "quadrupole_coupling_size_MHz": 5.56, "highest_NQR_line_MHz": 1.62}}}, "ground_state": {"method": "r²SCAN", "program": "dft", "energy_above_hull_meV_per_atom": 0, "magnetic_order": "none"}, "notes_on_the_results": {"notes": ["In 10²¹ V/m², Vzz comes out as −5.81 (asymmetry 0.69) at Pd. That isn't given as a value, since it's what is left of large parts that cancel, on which our codes have disagreed."]}, "run_times": {"this_property": ["r²SCAN single point with electric field gradients (5 atoms, 512 k-points): 3 s on 4 vCPUs (AMD EPYC)."]}}